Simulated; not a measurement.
{"formula": "Tl3Nd2TbTe6", "space_group": "C2/m", "property": "electric field gradients and quadrupole couplings", "method": {"name": "r²SCAN+rVV10", "program": "our DFT code", "known_error": "In our tests on 74 crystals, 83 quadrupole couplings of various elements lay typically 10% from the measured ones, and within 25% four times in five, though small ones can be far off."}, "notes": ["The gradients are for atoms at rest. Vzz is the tensor's principal value of largest size. A site's number counts its element's sites in the structure's order.", "Spin–orbit coupling is left out, which can move the gradients at and beside Tl and Te. In our tests it moved some heavy elements' by next to nothing, and Bi's in Bi₂Se₃ by over half.", "We haven't compared a gradient at Tl1 and Tl2 with measurement, so the known error doesn't cover it.", "The remaining notes are on the crystal's structure and ground state.", "Nd and Tb are calculated as trivalent, with their 4f electrons held in the core, so those moments and levels are left out. Their PAW files are pslibrary's, regenerated with an added f projector that was set by agreement with VASP.", "Without spin–orbit coupling, a narrow gap in r²SCAN+rVV10 of a compound of Sb, Te, Hg or Tl can be too wide as well as too narrow.", "With spin–orbit coupling a gap in r²SCAN+rVV10 is usually too narrow, so it needn't be nearer the real one than the gap without.", "The ground state's values with spin–orbit coupling are our DFT code's without it, plus the changes that VASP finds in r²SCAN, since our DFT code can't add it with our PAW files that hold 4f electrons in the core."], "caution": "Some of these results are doubtful; see the notes after them.", "structure": {"cell": {"a": 7.781, "b": 13.475, "c": 8.485, "beta": 107.8}, "sites": [["Tl", "2a", 0, 0, 0], ["Tl", "4g", 0, 0.331, 0], ["Nd", "4h", 0, 0.1663, 0.5], ["Tb", "2d", 0, 0.5, 0.5], ["Te", "4i", 0.2478, 0, 0.7225], ["Te", "8j", 0.2366, 0.3367, 0.7203]], "relaxed_in": "r²SCAN+rVV10", "starting_structure": "a calculated one from the Alexandria database"}, "values": {"sites": {"Tl1": {"Vzz_1e21_V_per_m2": -3.3, "asymmetry": 0.8}, "Tl2": {"Vzz_1e21_V_per_m2": -2.83, "asymmetry": 0.22}, "Nd": {"Vzz_1e21_V_per_m2": null}, "Tb": {"Vzz_1e21_V_per_m2": null}, "Te1": {"Vzz_1e21_V_per_m2": 3.21, "asymmetry": 0.15, "Vzz_axis": "at 49° to its shortest bond (to Tb)"}, "Te2": {"Vzz_1e21_V_per_m2": 3.18, "asymmetry": 0.1, "Vzz_axis": "at 50° to its shortest bond (to Tb)"}}}, "ground_state": {"method": "r²SCAN+rVV10", "program": "our DFT code", "energy_above_hull_meV_per_atom": 1, "magnetic_order_without_4f_moments": "none"}, "notes_on_the_results": {"notes": ["In 10²¹ V/m², Vzz comes out as −0.21 (asymmetry 0.70) at Nd and −1.56 (asymmetry 0.41) at Tb. That isn't given as a value, since the 4f electrons are frozen as a round shell, which leaves out their own gradient.", "By Löwdin's projections, Te1's p orbital along the axis of Vzz holds 1.50 electrons, and the two across it 1.54 each on average; Te2's p orbital along the axis of Vzz holds 1.50 electrons, and the two across it 1.54 each on average. These counts move charge from anions to cations, so they compare only between sites with like neighbours, and to about 0.03 electron. In our tests an imbalance of under 0.2 electron followed the gradient poorly.", "Where the asymmetry is near 1, Vzz's sign and axis say little.", "The remaining notes are on the crystal's structure and ground state.", "The ground state's band edges weren't searched for again with spin–orbit coupling, so its gap with that may be too wide."]}, "run_times": {"this_property": ["Our DFT code, r²SCAN+rVV10 single point with electric field gradients (12 atoms, 100 k-points): 13 s on 16 vCPUs (Intel Xeon).", "Our DFT code, r²SCAN+rVV10 single point (12 atoms, 100 k-points): 15 s on 16 vCPUs (AMD EPYC).", "Together these used 7.5 vCPU-minutes."]}}